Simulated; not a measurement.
{"formula": "KAgPuCl5", "space_group": "C2/c", "property": "effective masses", "method": {"name": "r²SCAN+rVV10 without spin–orbit coupling or phonons, as the bare bands' conductivity masses, averaged over each edge's carriers at 300 K", "program": "The DFT code and BoltzTraP2 26.3.1"}, "notes": ["A carrier's mass is the harmonic mean over directions.", "The distance to the next band is the least at one k-point, among the states within 0.1 eV of the edge.", "A density-of-states mass is that of one band with both spins which would hold as many carriers.", "The moments are held in their order, which a real crystal may have lost at 300 K. Another order, even of nearly the same energy, can halve or double a heavy mass.", "Values are capped at 50 mₑ. A heavier mass is only rough, and the interpolation's noise can make it far too light.", "In reality an actinide's 5f bands are much changed by spin–orbit coupling and by correlation, which are left out, so the figures for any edge that is made of them are only a rough guide.", "Coordinates of k are in the reciprocal axes of the conventional cell.", "The remaining notes are on the crystal's structure and ground state.", "A partly filled 5f shell has several states in r²SCAN, and a calculation can end in one that is up to 0.1 eV per atom above the lowest, with another gap and another ranking of the magnetic orders.", "r²SCAN puts the filled 5f levels of plutonium too high and the empty ones too low, so the real gap may be much wider than r²SCAN's, as it was by 1.5 to 2 eV in our tests of three dioxides.", "With spin–orbit coupling a gap in r²SCAN+rVV10 is usually too narrow, so it needn't be nearer the real one than the gap without.", "r²SCAN+rVV10 can choose the wrong magnetic order, or give one to a crystal that really has none."], "caution": "Some of these results are doubtful; see the notes after them.", "values": {"electron_mass_mₑ": 17, "electron_masses_by_direction_mₑ": {"along c": 6.2, "along b": "over 50", "normal to the bc plane": "over 50"}, "electron_density_of_states_mass_mₑ": 11, "effective_density_of_conduction_states_at_300_K_per_cm3": 8.9e+20, "conduction_bottom_at": "near k = (0.33, 0, −0.06)", "distance_to_the_next_conduction_band_of_its_spin_eV": 0.0, "distance_to_the_conduction_bottom_of_the_other_spin_eV": 1.6, "hole_mass_mₑ": "over 50", "hole_masses_by_direction_mₑ": {"at 4° from c": "over 50", "across that direction": "over 50"}, "hole_density_of_states_mass_mₑ": 25, "effective_density_of_valence_states_at_300_K_per_cm3": 3.1e+21, "valence_top_at": "zone-boundary point k = (0, 1, 0)", "distance_to_the_next_valence_band_of_its_spin_eV": 0.0, "distance_to_the_valence_top_of_the_other_spin_eV": 1.48}, "structure": {"cell": {"a": 8.529, "b": 12.079, "c": 9.712, "beta": 108.7}, "sites": [["K", "4e", 0, 0.3672, 0.25], ["Ag", "4e", 0, 0.6709, 0.25], ["Pu", "4a", 0, 0, 0], ["Cl", "4e", 0, 0.1057, 0.25], ["Cl", "8f", 0.1347, 0.1934, 0.6184], ["Cl", "8f", 0.1843, 0.4367, 0.9701]], "relaxed_in": "r²SCAN+rVV10", "starting_structure": "a calculated one from the Alexandria database"}, "ground_state": {"method": "r²SCAN+rVV10", "program": "dft", "energy_above_hull_meV_per_atom": 83, "magnetic_order": "ferromagnetic", "kind_of_order_is_decided_in_this_method": false}, "notes_on_the_results": {"notes": ["The conduction band comes within 0.02 eV of its bottom at Γ too.", "Electrons, whose edge lies at a point near k = (0.33, 0, −0.06): 6.23 mₑ along c, 110 along b and 140 normal to the bc plane, with a harmonic mean of 16.9. Their band comes within 0.02 eV of that edge at Γ, where the gap counts as direct. Their density-of-states mass, that of one band with both spins which would hold as many carriers as all their valleys do, is 10.8 mₑ. At the edge's own wavevector, the next band of its spin lies 0.13 eV higher. Among the states within 0.1 eV of the edge, that vertical distance falls to zero. The other spin's edge lies about 1.60 eV higher.", "The valence band comes within 0.02 eV of its top at Γ too.", "Holes, whose edge lies at the zone-boundary point k = (0, 1, 0): 710 mₑ at 4° from c and 4300 across that direction, with a harmonic mean of 1600. Their band comes within 0.02 eV of that edge at Γ, where the gap counts as direct. Their density-of-states mass, that of one band with both spins which would hold as many carriers as all their valleys do, is 24.7 mₑ. At the edge's own wavevector, the next band of its spin lies 0.02 eV lower. Among the states within 0.1 eV of the edge, that vertical distance falls to zero. The other spin's edge lies about 1.48 eV lower.", "HSE06 puts the conduction bottom at zone-boundary point k = (0.5, 0.5, 0), so the electrons' masses may differ from these.", "HSE06 puts the valence top at zone-boundary point k = (0.5, 0.5, 0), so the holes' masses may differ from these.", "The gap of these bands, 0.98 eV, is well under HSE06's, 3.50, so their edges may be other states than the real ones, or have other shapes.", "The remaining notes are on the crystal's structure and ground state.", "The ground state's moments on plutonium are the spins alone, without the orbital moments that spin–orbit coupling brings. The real moments on plutonium, and their order, may be quite different, or they may vanish.", "The magnetic order is undecided, since the lowest states are too close to rank with confidence."], "on_the_method": {"known_error": "We have no test on magnets or on bands as narrow as its electrons' and holes', whose masses depend strongly on the functional, and whose real carriers often hop as small polarons."}}, "run_times": {"this_property": ["r²SCAN+rVV10 single point with band energies, 5 runs (16 atoms, 96 k-points, spin-polarised): from 55 s (bands at 39 k-points) to 4.6 min (bands at 219 k-points) on 16 vCPUs, summing to 9.8 min.", "BoltzTraP2, band interpolation and Boltzmann transport (16 atoms, 10 bands, 300 irreducible k-points): 4 s on 4 vCPUs (AMD EPYC).", "Together these used 2.6 vCPU-hours."]}}